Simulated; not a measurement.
{"formula": "BaSrAg2As2", "space_group": "P-3m1", "property": "Seebeck coefficient against doping and temperature", "of": {"carriers": "electrons"}, "method": {"name": "Boltzmann equation at a constant relaxation time, on HSE06's bands with spin–orbit coupling, as our own script fitted them to its levels and r²SCAN's", "program": "The DFT code and BoltzTraP2 26.3.1", "known_error": "In our tests on 16 doped crystals with gaps under 1 eV in r²SCAN, it missed 66 measured coefficients by 20 μV/K in the median, and nine in ten by under 70. Our checks add no k-points between the lines that a note describes, so a value can occasionally be off by several times what they show, above all where many bands cross near an edge, as in a supercell."}, "notes": ["Each mass is that of one parabolic band with as many electrons and the same conductivity or Seebeck coefficient. Those are of the electrons alone, and count the undoped crystal's own among them.", "The values without an axis are for grains of all orientations side by side.", "While one sign of carrier conducts, the coefficient depends on how the relaxation time changes with energy, and not on its length. The second set of values has scattering in proportion to the density of states, which in doped crystals missed measurements by more, nearly always falling short, and sometimes had the wrong sign.", "The highest power factor is sought among the dopings of 10¹⁷ to 10²¹ per cm³ that give the coefficient the carriers' own sign, and leave the Fermi level within 0.5 eV of the gap.", "Doping only moves the Fermi level in the static crystal's bands, which is crude at 10²¹ per cm³. Phonon drag and polarons are left out, and whether the crystal can be so doped or so heated isn't calculated."], "caution": "Some of these results are doubtful; see the notes after them.", "values": {"net_doping_per_cm3": [1e+18, 1e+19, 1e+20, 1e+21], "seebeck_coefficient_microvolt_per_K": {"300 K": [-259, -192, -159, -49], "600 K": [-560, -389, -240, -92], "900 K": [-60, -445, -295, -128]}, "seebeck_coefficient_with_scattering_by_density_of_states_microvolt_per_K": {"300 K": [-151, -21, 102, -33], "600 K": [-347, -164, -2, -9], "900 K": [5, -232, -77, 2]}, "seebeck_coefficient_by_axis_microvolt_per_K": {"a": {"300 K": [-262, -197, -162, -48], "600 K": [-564, -393, -242, -91], "900 K": [-72, -447, -295, -125]}, "c": {"300 K": [-228, -129, -94, -72], "600 K": [-486, -323, -203, -129], "900 K": [111, -407, -301, -180]}}, "conductivity_over_relaxation_time_1e18_per_ohm_m_s": {"300 K": [0.25, 1.4, 7.1, 45], "600 K": [0.078, 0.72, 5.9, 43], "900 K": [0.2, 0.56, 5.0, 41]}, "conductivity_over_relaxation_time_by_axis_1e18_per_ohm_m_s": {"a": {"300 K": [0.34, 2.0, 10, 66], "600 K": [0.11, 1.0, 8.4, 63], "900 K": [0.27, 0.8, 7.2, 59]}, "c": {"300 K": [0.068, 0.33, 0.98, 4.4], "600 K": [0.013, 0.12, 0.75, 5.0], "900 K": [0.039, 0.08, 0.65, 5.6]}}, "undoped_seebeck_coefficient_microvolt_per_K": {"300 K": -192, "600 K": 125, "900 K": 124}, "undoped_seebeck_coefficient_with_scattering_by_density_of_states_microvolt_per_K": {"300 K": -578, "600 K": 14, "900 K": 120}, "undoped_seebeck_coefficient_by_axis_microvolt_per_K": {"a": {"300 K": -179, "600 K": 114, "900 K": 114}, "c": {"300 K": -337, "600 K": 265, "900 K": 254}}, "undoped_conductivity_over_relaxation_time_1e18_per_ohm_m_s": {"300 K": 2.4e-05, "600 K": 0.015, "900 K": 0.21}, "undoped_conductivity_over_relaxation_time_by_axis_1e18_per_ohm_m_s": {"a": {"300 K": 3.4e-05, "600 K": 0.021, "900 K": 0.29}, "c": {"300 K": 6e-06, "600 K": 0.0033, "900 K": 0.046}}, "undoped_carriers_of_each_sign_per_cm3": {"300 K": 51000000000000.0, "600 K": 7e+16, "900 K": 1.2e+18}, "fermi_level_above_the_conduction_band_bottom_eV": {"300 K": [0.01, 0.08, 0.16, 0.3], "600 K": [-0.14, -0.02, 0.1, 0.29], "900 K": [-0.28, -0.15, 0.03, 0.27]}, "conductivity_mass_in_electron_masses": {"300 K": [0.11, 0.2, 0.4, 0.62], "600 K": [0.37, 0.39, 0.48, 0.65], "900 K": [0.52, 0.52, 0.56, 0.68]}, "seebeck_mass_in_electron_masses": {"300 K": [0.16, 0.42, 1.4, 1.7], "600 K": [0.93, 1.0, 1.5, 1.6], "900 K": [1.4, 1.4, 1.5, 1.6]}, "highest_power_factor_over_relaxation_time_1e10_W_per_m_K2_s": {"300 K": 21, "600 K": 45, "900 K": 70}, "doping_at_that_power_factor_per_cm3": {"300 K": 2e+20, "600 K": 4e+20, "900 K": 6e+20}, "seebeck_coefficient_at_that_power_factor_microvolt_per_K": {"300 K": -122, "600 K": -152, "900 K": -160}, "gap_of_these_bands_eV": 0.52}, "structure": {"cell": {"a": 4.565, "c": 8.581}, "sites": [["Ba", "1a", 0, 0, 0], ["Sr", "1b", 0, 0, 0.5], ["Ag", "2d", "1/3", "2/3", 0.2671], ["As", "2d", "1/3", "2/3", 0.7402]], "relaxed_in": "r²SCAN+rVV10", "starting_structure": "a calculated one from the Open Quantum Materials Database"}, "ground_state": {"method": "r²SCAN+rVV10", "program": "dft", "energy_above_hull_meV_per_atom": 0, "magnetic_order": "none"}, "notes_on_the_results": {"notes": ["The bands are r²SCAN's, corrected by a fit to HSE06's own levels at 39 k-points. Near the edges the fit misses a point that is left out of it by about 6 meV, on average.", "The bands have a gap of 0.52 eV, against a gap of 0.26 eV in r²SCAN with spin–orbit coupling. HSE06 was made self-consistent on a thin k-mesh, which can widen a narrow gap by about 0.05 eV.", "Within 0.3 eV of their bottom, the conduction bands have minima at Γ (one valley) and at M (3 valleys, 0.14 eV higher). Valleys with a barrier of under 15 meV between them count as one. Where two bands cross, the interpolation can make the crossing look like a valley.", "The sums count the calculated bands' states within 1.2 eV of the band edges, with BoltzTraP2's limit on the Fermi function's argument (fd._FD_XMAX) set to 60. For the second set, our script finds the mean squared velocity at each energy in bins of 0.005 meV, on up to eight randomly shifted k-meshes.", "BoltzTraP2 interpolated the bands from 377 k-points that symmetry leaves distinct, and misses further points near the edges by about 2 meV. The crystal's lattice planes lie up to 8.6 Å apart, so each k-point near a band edge was put on a line of 20 across the zone, at right angles to those planes. As a check, the sums were repeated with lines of half as many, and with a Fourier series that is smoother from one line to the next, each time with other random shifts. That changes the given tables of Seebeck coefficients and conductivities by 3% or less, with a coefficient's size taken as at least 86 μV/K and at most 500.", "The undoped crystal's own electrons and holes change the coefficient by 10 μV/K or more up to 10¹⁸ per cm³ at 600 K and up to 10¹⁹ at 900 K, and the second set's often at heavier doping and lower temperature too. Those values hang on the gap, and on giving electrons and holes the same relaxation time.", "The undoped values hang on the gap, and the coefficient above all on the assumption that electrons and holes have the same relaxation time. At 300 and 600 K they hold only for a perfect crystal, since a real one's defects can outnumber so few carriers.", "The remaining notes are on the crystal's structure and ground state.", "In r²SCAN+rVV10, a gap as narrow as this crystal's is often half the real one, or less."]}, "run_times": {"this_property": ["r²SCAN single point, 2 runs (6 atoms): 4 s (75 k-points) and 11 s (320 k-points) on 4 vCPUs (AMD EPYC).", "r²SCAN single point with band energies, 2 runs (6 atoms, 196 k-points): 9 s (bands at 25 k-points) and 20 s (bands at 117 k-points) on 4 vCPUs (AMD EPYC).", "r²SCAN+SOC single point with band energies, 5 runs (6 atoms, 196 k-points): from 10 s (bands at 9 k-points) to 23 s (bands at 86 k-points) on 16 vCPUs (AMD EPYC), summing to 67 s.", "r²SCAN+SOC single point with band energies, 2 runs (6 atoms, 196 k-points, bands at 7 k-points): 18 s each on 4 vCPUs (AMD EPYC).", "Gaussian-process model of a hybrid's correction to the bands, 3 runs: 1 s each on 4 vCPUs (AMD EPYC), summing to 3 s.", "HSE06+SOC single point with band energies, 2 runs (6 atoms, 36 k-points, light settings): 64 s (bands at 18 k-points) and 86 s (bands at 14 k-points) on 16 vCPUs (AMD EPYC).", "r²SCAN+SOC single point with band energies, 2 runs (6 atoms, 196 k-points): 34 s (bands at 117 k-points) and 35 s (bands at 116 k-points) on 16 vCPUs (Intel Xeon).", "BoltzTraP2, band interpolation and Boltzmann transport, 3 runs (6 atoms, 7 bands): from 31 s to 43 s (both of those: 377 irreducible k-points) on 4 vCPUs (AMD EPYC), summing to 1.8 min.", "BoltzTraP2, band interpolation and search for valleys (6 atoms, 7 bands, 150 irreducible k-points): 15 s on 4 vCPUs (AMD EPYC).", "Together these used 90 vCPU-minutes."]}}